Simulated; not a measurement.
{"formula": "SrLaInO4", "space_group": "Pca2_1", "property": "point defect", "of": {"defect": "La on In's site"}, "method": {"name": "DD-RSH-CAM supercell at one k-point, with the atoms held where r²SCAN left them after a search in PBEsol, and corrected for its size", "program": "VASP 6.6.1, with our DFT code for the band gap and the permittivities, and pydefect 0.10.1 for the correction"}, "notes": ["Charges from +2 to −2 were calculated, in a supercell of 112 atoms whose images lie 11.9 Å apart. There, at one mean-value k-point, away from Γ, VASP relaxed 17 defect structures with PBEsol, and then, with r²SCAN, the best at each charge that the defect held. A relaxation stops, often at its first step in the second functional, once it is predicted to gain under 4 meV more in the first or 8 meV in the second, and that gain is counted. One that runs out of steps may have up to 50 meV left. The size correction (after Kumagai and Oba) uses a static permittivity of 17.6 to 17.9 by axis.", "VASP then ran DD-RSH-CAM on four of the defect's structures and on the perfect cell, with the atoms held. Those are the states that were stable in r²SCAN or might become so, with any other spin that lay lowest in PBEsol but that neither of the two could hold, and the hybrid hasn't tested any other charge. The valence-band top is the perfect cell's highest level, moved by r²SCAN's step from its k-point to the true top, and the gap of 5.5 eV is DD-RSH-CAM's by our DFT code. DD-RSH-CAM's share of exact exchange falls from 100% at short range to 25% at long range, which is the inverse of the crystal's electronic permittivity, and is half way between at 0.3 Å.", "Where La has a partly filled d or f shell, its levels are less sure, since its structures and spins come from semilocal functionals, and a hybrid too can misplace such a shell.", "An electron that might trap itself beside it wasn't sought. This La has no valence electron left to give once the defect's charge is 0, so at +2 the further holes are on the host's atoms. Only the nearest neighbours are listed, so longer bonds may be left out.", "In our tests on nine oxides of Zn, Cd or main-group metals, DD-RSH-CAM's gap was always wider than the measured one, by 0.7 eV on average. So this gap may be too wide, and levels may lie nearer one edge or both than is given.", "The remaining notes are on the crystal's structure and ground state.", "The gap in r²SCAN is typically 20 to 30% too narrow, by our tests."], "caution": "Some of these results are doubtful; see the notes after them.", "structure": {"cell": {"a": 12.557, "b": 5.945, "c": 5.86}, "sites": [["Sr", "4a", 0.1477, 0.2067, 0], ["La", "4a", 0.146, 0.6932, 0.4808], ["In", "4a", 0.0005, 0.2461, 0.4895], ["O", "4a", 0.0281, 0.46, 0.7804], ["O", "4a", 0.0324, 0.9511, 0.69], ["O", "4a", 0.1696, 0.3008, 0.4138], ["O", "4a", 0.1744, 0.7756, 0.0823]], "relaxed_in": "r²SCAN", "starting_structure": "a calculated one from the Materials Project"}, "values": {"host_band_gap_eV": 5.51, "stable_charges": null, "transition_levels": [{"charges": "+2/+1", "above_valence_band_eV": null, "below_conduction_band_eV": null}, {"charges": "+1/0", "above_valence_band_eV": null, "below_conduction_band_eV": null}]}, "ground_state": {"method": "r²SCAN", "program": "our DFT code", "energy_above_hull_meV_per_atom": 35, "magnetic_order": "none"}, "notes_on_the_results": {"notes": ["The study in r²SCAN has these doubts. A hole traps itself beside it by 0.60 eV, and in the perfect crystal by 0.48 eV, so the defect hardly binds it, and the energy and levels at a charge of +1 aren't counted. The hybrid ran only on its structures, so a level beside a charge of +1 isn't settled here either.", "As the Fermi level rises through the gap, the defect's charge seems to go from +2 to +1, then 0. (+2/+1) isn't settled, and came out 0.31 eV above the valence-band top and 5.20 eV below the conduction-band bottom. (+1/0) isn't settled, and came out 1.32 eV above the valence-band top and 4.20 eV below the conduction-band bottom. No negative state was found to be stable in the gap.", "Counting from the valence-band top, the study from r²SCAN's energies, in HSE06's gap of 4.3 eV, has (+1/0) at 0.60 eV. That puts (+1/0) 3.71 eV below HSE06's conduction-band bottom. That study's energy at a charge of +1 isn't plain r²SCAN's, whose self-interaction tends to spread a carrier. The trapped hole's energy is taken from its orbital, as calculated in the same structure without that carrier. Not all of that study's levels are settled.", "At a charge of 0, it has 6 O at 2.29 to 2.48 Å, where In had 6 O at 2.15 to 2.27 Å. At a charge of +1, with one unpaired electron and 86% of the atoms' spin on one O, it has 6 O at 2.28 to 2.58 Å, where In had 6 O at 2.15 to 2.27 Å. At a charge of +2, it has 6 O at 2.20 to 2.51 Å, where In had 6 O at 2.15 to 2.27 Å, and lies 0.3 Å off the site, and one O atom has moved 1.4 Å off its site, and two O have formed a bond of 1.49 Å.", "At a charge of +2, DD-RSH-CAM leaves a force of 1.1 eV/Å, net of any in the perfect cell, on an atom, so that state might gain up to some tenths of an eV by relaxing. With self-interaction taken out, the study in r²SCAN traps a hole 0.60 eV from the valence-band top, at a charge of +1. Methods can differ by half an eV or more on such a carrier, even on one structure."], "on_the_method": {"known_error": "This sort of defect wasn't checked systematically, but donors' levels deeper than 0.1 eV were 0.4 eV from measured ones on average, and anion vacancies' 0.2 eV."}}, "run_times": {"this_property": ["Our DFT code, r²SCAN DFPT permittivity and Born charges with their ground state (28 atoms, 24 k-points, further k-points of its own for the field's response): 62 s on 16 vCPUs (AMD EPYC).", "Our DFT code, RPA@r²SCAN dielectric matrix at one q-point with its ground state (28 atoms, 2 k-points, 1,825 empty bands, 150 eV screening cutoff): 89 s on 16 vCPUs (AMD EPYC).", "Our DFT code, DD-RSH-CAM single point (28 atoms, 18 k-points): 3.0 min on 16 vCPUs (Intel Xeon 6975P-C).", "Our DFT code, DD-RSH-CAM's screened stand-in single point with band energies (28 atoms, 18 k-points, bands at 1 k-point): 4.8 min on 16 vCPUs (Intel Xeon).", "Our DFT code, r²SCAN single point (28 atoms, 24 k-points): 27 s on 4 vCPUs (Intel Xeon 6975P-C).", "Our DFT code, HSE06 single point with band energies (28 atoms, 18 k-points, bands at 1 k-point): 2.5 min on 16 vCPUs (AMD EPYC).", "Our DFT code, r²SCAN single point with band energies (28 atoms, 75 k-points, bands at 4 k-points): 16 s on 4 vCPUs (AMD EPYC 9R05).", "Our DFT code, r²SCAN DFPT Γ-point phonons, permittivity and Born charges with their ground state (28 atoms, 24 k-points, further k-points of its own for the field's response): 7.1 min on 4 vCPUs (Intel Xeon 6975P-C).", "pydefect, finite-size charge corrections, 27 runs: 2 to 8 s each on 4 vCPUs, summing to 85 s.", "Its runs, timed or not, include those on the perfect crystal, and the semilocal search for the defect's structures."]}}